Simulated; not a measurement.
{"formula": "K2Pt(CN)6", "space_group": "P-31m", "property": "electric field gradients and quadrupole couplings", "method": {"name": "r²SCAN", "program": "dft", "known_error": "In our tests on 74 crystals, 83 quadrupole couplings of various elements lay typically 10% from the measured ones, and within 25% four times in five, though small ones can be far off."}, "notes": ["The gradients are for atoms at rest. Vzz is the tensor's principal value of largest size. A coupling is the size of eQVzz/h, for the isotope's tabulated quadrupole moment Q (Stone, IAEA, INDC(NDS)-0833, 2021).", "Spin–orbit coupling is left out, which can move the gradients at and beside Pt. In our tests it moved some heavy elements' by next to nothing, and Bi's in Bi₂Se₃ by over half.", "The remaining notes are on the crystal's structure and ground state.", "The gap in r²SCAN is typically 20 to 30% too narrow, by our tests."], "structure": {"cell": {"a": 7.427, "c": 6.701}, "sites": [["K", "2c", "1/3", "2/3", 0], ["Pt", "1b", 0, 0, 0.5], ["C", "6k", 0.2204, 0, 0.3256], ["N", "6k", 0.3457, 0, 0.2233]], "relaxed_in": "r²SCAN", "starting_structure": "a measured one from the Crystallography Open Database"}, "values": {"sites": {"K": {"Vzz_1e21_V_per_m2": 0.84, "asymmetry": 0.0, "isotope": "39K", "quadrupole_coupling_size_MHz": 1.23, "highest_NQR_line_MHz": 0.615}, "Pt": {"Vzz_1e21_V_per_m2": null}, "C": {"Vzz_1e21_V_per_m2": -4.36, "asymmetry": 0.07}, "N": {"Vzz_1e21_V_per_m2": -7.62, "asymmetry": 0.0, "Vzz_axis": "towards a neighbouring C", "isotope": "14N", "quadrupole_coupling_size_MHz": 3.77, "highest_NQR_line_MHz": 2.83}}}, "ground_state": {"method": "r²SCAN", "program": "dft", "energy_above_hull_meV_per_atom": 193, "magnetic_order": "none"}, "notes_on_the_results": {"notes": ["In 10²¹ V/m², Vzz comes out as −0.52 (asymmetry 0.00) at Pt. That isn't given as a value, since it's what is left of large parts that cancel, on which our codes have disagreed.", "Among the atoms of N, Vzz lies along 3 different directions.", "By Löwdin's projections, N's p orbital along the axis of Vzz holds 1.49 electrons, and the two across it 1.15 each on average. These counts move charge from anions to cations, so they compare only between sites with like neighbours, and to about 0.03 electron. In our tests such counts followed large changes of a gradient, but not always those of about 10%."]}, "run_times": {"this_property": ["r²SCAN single point with electric field gradients (15 atoms, 150 k-points): 11 s on 4 vCPUs (AMD EPYC).", "r²SCAN single point (15 atoms, 150 k-points): 12 s on 4 vCPUs (AMD EPYC).", "Together these used 92 vCPU-seconds."]}}